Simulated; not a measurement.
{"formula": "K3AgAu2Cl9", "space_group": "P-3m1", "property": "Bader charges", "method": {"name": "r²SCAN+rVV10, with Bader's analysis of the density", "program": "our DFT code", "known_error": "In our tests on over 100 crystals, our DFT code's and VASP's mean charges of an element differed by 0.01 e in the median, and by about 0.3 e at most, in perchlorates, where our DFT code's match a calculation with all the electrons."}, "notes": ["Sites are numbered by element in the order of the structure's list, and are given only where an element's atoms differ by 0.05 e or more.", "A Bader charge is not an oxidation state: in a salt it's usually smaller, and in an alloy it also counts how the atoms share the space.", "Our own script averages the atoms' charges, and gives any maximum of the density on a bond between two like atoms of a non-metal or metalloid to those atoms.", "Electrons between the atoms, as in an electride, count as an atom's unless the density has a maximum there.", "The values leave out spin–orbit coupling."], "caution": "The crystal's structure or ground state is in some doubt; see the notes after the results.", "values": {"mean_charges_e": {"K": 0.9, "Ag": 0.75, "Au": 0.73, "Cl": -0.55}, "charges_of_unlike_sites_e": {"Cl1": -0.49, "Cl2": -0.57}, "mean_basin_volumes_Å3": {"K": 23.2, "Ag": 15.9, "Au": 17.4, "Cl": 29.2}}, "structure": {"cell": {"a": 7.123, "c": 8.723}, "sites": [["K", "1a", 0, 0, 0], ["K", "2d", "1/3", "2/3", 0.3463], ["Ag", "1b", 0, 0, 0.5], ["Au", "2d", "1/3", "2/3", 0.8361], ["Cl", "3e", 0.5, 0, 0], ["Cl", "6i", 0.1672, 0.8328, 0.6718]], "relaxed_in": "r²SCAN+rVV10", "starting_structure": "a calculated one from the Alexandria database"}, "ground_state": {"method": "r²SCAN+rVV10", "program": "our DFT code", "energy_above_hull_meV_per_atom": 42, "magnetic_order": "none"}, "notes_on_the_results": {"notes": ["The remaining notes are on the crystal's structure and ground state.", "In our runs, under 1% of the halogen-rich crystals that began from a measured structure were metals without moments. So the real crystal may distort, split its valences or take moments, and have a gap, though HSE06 seldom opened one in such a metal's own structure."]}, "run_times": {"this_property": ["Our DFT code, r²SCAN+rVV10 single point with Bader charges (15 atoms, 288 k-points): 22 s on 16 vCPUs (Intel Xeon)."]}}